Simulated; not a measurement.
{"formula": "TiV2O4", "space_group": "Fd-3m", "property": "lattice thermal conductivity", "of": {"temperature_K": 600}, "method": {"name": "the phonons' Boltzmann equation with three-phonon, four-phonon and isotope scattering but none by spins, and wave-like tunnelling between branches, on forces from r²SCAN+U", "program": "The DFT code, phono3py 4.13 and FourPhonon 1.3, with our own scripts for the force constants", "known_error": "In our test of r²SCAN near 300 K on 44 crystals that are bonded in three dimensions, it lay typically 13% above single crystals' measured values and 50% above polycrystals', and one in ten was off by a factor of 2. None of those was a metal or a magnet, or held hydrogen."}, "notes": ["The crystal is taken as perfectly ordered, and any mixing of its elements on one kind of site, as in a solid solution, would usually lower the conductivity, and greatly if their masses differ widely.", "The conductivity is a mean over directions, for the perfect lattice as it is at 0 K, whether or not that survives to this temperature.", "The force constants were fitted to the forces in 22 randomly displaced supercells, with Born charges found by perturbation theory with PBEsol+U, on the crystal as relaxed in that, with a U of 2.4 eV on V.", "The strongest bonds set the cubic forces' share, which says little of a loosely held atom.", "The carriers' medians are weighted by the heat that each mode carries, and that of the free path needn't be the product of the other two. These medians follow whichever modes still carry the heat, so more scattering can raise them.", "Branches are counted from the lowest at each wavevector.", "The phonons' mesh has 729 wavevectors, and a listed mode's share of the heat is that of all its equivalent wavevectors together. The modes nearest Γ also stand for the longer waves that the mesh misses, so their shares, and those of the lowest frequencies, depend on the mesh.", "Tunnelling between branches is in the conductivity, and is left out of the shares of the heat and of the medians.", "The grains' walls are taken to scatter every phonon.", "The heat capacity and the diffusivity too are the vibrations' alone.", "Wavevectors q are in the reciprocal axes of the conventional cell.", "The remaining notes are on the crystal's structure and ground state.", "In our tests on oxides, the gap in r²SCAN with a U missed measured ones by 0.5 eV on average, and was about as often too wide as too narrow.", "r²SCAN+U can choose the wrong magnetic order, or give one to a crystal that really has none."], "caution": "The crystal's structure or ground state is in some doubt; see the notes after the results.", "values": {"conductivity_W_per_m_K": 13, "isotopically_pure_conductivity_W_per_m_K": 13, "conductivity_in_100_nm_grains_W_per_m_K": 8.6, "frequency_below_which_heat_is_carried_in_100_nm_grains_cm-1": {"50%": 117, "90%": 267}, "percent_of_heat_by_the_lowest_three_branches_in_100_nm_grains": 67, "lattice_thermal_diffusivity_mm2_per_s": 3.7, "isochoric_heat_capacity_MJ_per_m3_K": 3.47, "heat_carriers": {"median_free_path_nm": 34, "median_speed_km_per_s": 3.6, "median_lifetime_ps": 8.7, "percent_of_heat_capacity_that_carries_half_the_heat": 1.2}, "frequency_below_which_heat_is_carried_cm-1": {"50%": 95, "90%": 218}, "percent_of_heat_by_frequency_cm-1": {"0 to 50": 14, "50 to 100": 36, "100 to 150": 26, "150 to 200": 11, "200 to 250": 5, "250 to 300": 3, "over 300": 4}, "percent_of_heat_by_branch": {"1": 30, "2": 21, "3": 27, "4": 3, "5": 2, "6": 1, "7 to 42": 16}, "modes_that_carry_the_most_heat": [{"branch": 3, "at": "q = (1/9, 1/9, 1/9)", "equivalent_wavevectors": 8, "frequency_cm-1": 57, "speed_km_per_s": 7.4, "lifetime_ps": 42, "percent_of_heat": 10.1}, {"branch": 1, "at": "q = (1/9, 1/9, 1/9)", "equivalent_wavevectors": 8, "frequency_cm-1": 30, "speed_km_per_s": 3.9, "lifetime_ps": 48, "percent_of_heat": 3.2}, {"branch": 2, "at": "q = (1/9, 1/9, 1/9)", "equivalent_wavevectors": 8, "frequency_cm-1": 30, "speed_km_per_s": 3.9, "lifetime_ps": 48, "percent_of_heat": 3.2}, {"branch": 3, "at": "q = (1/3, 1/9, 1/9)", "equivalent_wavevectors": 24, "frequency_cm-1": 108, "speed_km_per_s": 7.1, "lifetime_ps": 6.5, "percent_of_heat": 3.1}, {"branch": 3, "at": "q = (2/9, 2/9, 0)", "equivalent_wavevectors": 12, "frequency_cm-1": 92, "speed_km_per_s": 7.1, "lifetime_ps": 12, "percent_of_heat": 2.9}, {"branch": 2, "at": "q = (2/9, 0, 0)", "equivalent_wavevectors": 6, "frequency_cm-1": 32, "speed_km_per_s": 3.7, "lifetime_ps": 66, "percent_of_heat": 2.8}, {"branch": 1, "at": "q = (2/9, 0, 0)", "equivalent_wavevectors": 6, "frequency_cm-1": 32, "speed_km_per_s": 3.7, "lifetime_ps": 66, "percent_of_heat": 2.8}, {"branch": 3, "at": "q = (2/9, 0, 0)", "equivalent_wavevectors": 6, "frequency_cm-1": 68, "speed_km_per_s": 7.7, "lifetime_ps": 14, "percent_of_heat": 2.5}], "heat_capacity_weighted_anharmonic_linewidth_percent_of_frequency": 1.7, "cubic_forces_at_classical_thermal_displacements_percent_of_harmonic": 25, "four_phonon_percent_of_heat_carrying_phonons_scattering": 14, "tunnelling_percent_of_conductivity": 6}, "structure": {"origin_choice": 2, "cell": {"a": 8.521}, "sites": [["Ti", "8a", 0.125, 0.125, 0.125], ["V", "16d", 0.5, 0.5, 0.5], ["O", "32e", 0.2502, 0.2502, 0.2502]], "relaxed_in": "r²SCAN+U (U = 1.4 eV on Ti and 1 eV on V)", "starting_structure": "a calculated one from the Open Quantum Materials Database"}, "ground_state": {"method": "r²SCAN+U", "program": "dft", "energy_above_hull_meV_per_atom": 0, "magnetic_order": "antiferromagnetic"}, "notes_on_the_results": {"notes": ["The forces are those of the antiferromagnetic state that was calculated, at 0 K. Its spins then have less symmetry than the crystal, so the fit averages the force constants over their domains, and misses the harmonic forces by 5.6%. Heat that the spins carry is left out, and so is their scattering of phonons. That scattering would lower the lattice's part, above all where the spins are disordered. In our test at 300 K, MnF₂, MnO and MnTe, and NiO and Fe₂O₃ with a U, came out at 0.7 to 1.4 times their measured conductivities, but Cr₂O₃ at 3.4 times.", "The conductivity would be 16% higher without four-phonon scattering, and unchanged in the relaxation-time approximation.", "Our own correction for the longest sound waves, which phono3py's mesh samples poorly, gives 11% of the conductivity.", "Tunnelling isn't calculated again for the mean values without four-phonon scattering, with one isotope of each element and in grains, but is held at 0.75 W/(m K).", "By the fitted force constants, the lowest optical mode at Γ is 178 cm⁻¹, with 76% of its kinetic energy on V and 24% on O; and the lowest mode of the waves that double the cell, at L, is 116 cm⁻¹, moving the atoms mostly across the wavevector, with 59% of its kinetic energy on V and 31% on O.", "A separate calculation of its harmonic spectrum, by frozen waves, found no imaginary mode at its own wavevectors.", "The remaining notes are on the crystal's structure and ground state.", "In its magnetic order, a distortion strains the crystal by up to 0.4% and shifts atoms by up to 0.03 Å, which is averaged out in the structure that is given."]}, "run_times": {"this_property": ["Drawing of randomly displaced supercells: 2 s on 4 vCPUs (AMD EPYC).", "r²SCAN+U single point, 26 runs (spin-polarised): from 35 s (84 atoms, 2×2×2 k-mesh) to 3.2 min (140 atoms, 12 k-points) on 16 vCPUs (AMD EPYC), summing to 33 min.", "PBEsol+U single point (28 atoms, 36 k-points, spin-polarised): 28 s on 4 vCPUs (AMD EPYC).", "PBEsol+U single point (28 atoms, 150 k-points, spin-polarised): 21 s on 16 vCPUs (AMD EPYC).", "PBEsol+U relaxation (28 atoms, 36 k-points, spin-polarised, 6 steps): 16 s on 16 vCPUs (AMD EPYC).", "PBEsol+U single point with band energies, 3 runs (28 atoms, 150 k-points, spin-polarised): from 23 s (bands at 12 k-points) to 43 s (bands at 66 k-points) on 16 vCPUs (AMD EPYC), summing to 96 s.", "PBEsol+U DFPT permittivity and Born charges with their ground state (28 atoms, 72 k-points, 144-point k-mesh for the field's response in a reduced basis, spin-polarised): 6.5 min on 32 vCPUs (AMD EPYC).", "phono3py and FourPhonon, phonon Boltzmann transport with three-phonon scattering and randomly sampled four-phonon processes, after a fit of force constants to given forces (14 atoms, 729 three-phonon q-points): 91 s on 16 vCPUs (AMD EPYC).", "Together these used 13 vCPU-hours."]}}